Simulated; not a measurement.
{"formula": "CaMgSe2", "space_group": "P4/mmm", "property": "phonon spectrum", "method": {"name": "harmonic phonons by finite displacements in r²SCAN", "program": "The DFT code for the forces and phonopy 4.13 for the dynamical matrices, with our own scripts for the force constants, their interpolation and the sums", "known_error": "In our tests of r²SCAN on insulators without moments, the highest optical frequency at Γ, without any longitudinal shift, was typically 1.3% from the measured one (91 crystals) and the entropy at 298 K 1.2% (62), with nine in ten within about 6 and 4%, but one soft polar mode was 30% too low. Those tests had phonopy's usual interpolation, and not this one, which hasn't been tested against measurement. It's least sure for the softest sound waves, which it can make too stiff or too soft, and so for the displacements, above all in layers, chains or molecules."}, "notes": ["The force constants are from frozen waves at 10 distinct wavevectors, on a superlattice that is at least 16 Å across.", "The LO–TO splitting is from Born charges and ε∞ found by perturbation theory with r²SCAN.", "The optical frequencies at Γ are without the shift of the longitudinal modes.", "The sums over the modes are given whether or not the crystal survives to each temperature, and leave out anharmonicity and thermal expansion.", "An instability between the calculated wavevectors could be missed, as could a weak one to a uniform strain.", "The Debye temperature is that of a Debye spectrum with the same mean frequency, and can lie far from the usual one, which rests on the sound waves.", "The remaining notes are on the crystal's structure and ground state.", "The gap in r²SCAN is typically 20 to 30% too narrow, by our tests."], "structure": {"cell": {"a": 4.052, "c": 5.735}, "sites": [["Ca", "1a", 0, 0, 0], ["Mg", "1d", 0.5, 0.5, 0.5], ["Se", "1b", 0, 0, 0.5], ["Se", "1c", 0.5, 0.5, 0]], "relaxed_in": "r²SCAN", "starting_structure": "a calculated one from the Alexandria database"}, "values": {"has_imaginary_modes": false, "highest_frequency_cm-1": 292, "optical_frequencies_at_gamma_cm-1": [82, 82, 96, 96, 99, 122, 228, 228, 239], "highest_longitudinal_frequency_at_gamma_cm-1": 292, "frequencies_at_zone_boundary_cm-1": {"R": [37, 57, 129, 146, 149, 153, 154, 168, 184, 185, 286, 286], "X": [57, 90, 97, 111, 119, 131, 153, 170, 183, 237, 239, 252], "Z": [61, 61, 72, 72, 98, 98, 114, 148, 223, 228, 228, 230], "M": [80, 82, 87, 87, 97, 110, 110, 126, 126, 235, 242, 242], "A": [98, 111, 111, 111, 111, 119, 119, 164, 169, 206, 242, 242]}, "dispersion_cm-1": {"(ζ, 0, 0)": {"ζ = 0": [0, 0, 0, 82, 82, 96, 99, 122, 171, 228, 239, 289], "ζ = 1/8*": [30, 35, 53, 87, 98, 100, 102, 122, 179, 224, 239, 288], "ζ = 1/4*": [56, 57, 95, 96, 105, 113, 120, 134, 198, 212, 239, 282], "ζ = 3/8*": [59, 77, 102, 110, 115, 122, 137, 161, 195, 220, 238, 268], "ζ = 1/2": [57, 90, 97, 111, 119, 131, 153, 170, 183, 237, 239, 252]}, "(ζ, ζ, 0)": {"ζ = 0": [0, 0, 0, 82, 82, 96, 99, 122, 171, 228, 239, 289], "ζ = 1/8*": [40, 41, 72, 92, 102, 105, 115, 121, 178, 231, 239, 275], "ζ = 1/4": [66, 69, 99, 104, 105, 112, 113, 155, 188, 231, 236, 237], "ζ = 3/8*": [78, 83, 91, 100, 106, 108, 123, 128, 156, 231, 235, 240], "ζ = 1/2": [80, 82, 87, 87, 97, 110, 110, 126, 126, 235, 242, 242]}, "(0, 0, ζ)": {"ζ = 0": [0, 0, 0, 82, 82, 96, 96, 122, 183, 228, 228, 292], "ζ = 1/8*": [22, 22, 40, 81, 81, 98, 98, 130, 181, 228, 228, 288], "ζ = 1/4*": [40, 40, 76, 79, 79, 100, 100, 147, 180, 229, 229, 276], "ζ = 3/8*": [54, 54, 76, 76, 99, 99, 102, 152, 196, 228, 228, 255], "ζ = 1/2": [61, 61, 72, 72, 98, 98, 114, 148, 223, 228, 228, 230]}}, "density_of_states": {"bin_width_cm-1": 20, "percent_of_modes": [0, 0, 5, 7, 11, 18, 13, 8, 7, 5, 4, 11, 6, 4, 2]}, "mean_frequency_cm-1": 149, "mean_frequency_by_element_cm-1": {"Ca": 201, "Mg": 146, "Se": 124}, "debye_temperature_of_the_mean_frequency_K": 285, "widest_gap_cm-1": 0, "zero_point_energy_meV_per_atom": 27.6, "vibrational_free_energy_meV_per_atom": {"50 K": 27, "100 K": 23, "200 K": 1, "298 K": -31, "600 K": -174, "1000 K": -423}, "vibrational_entropy_J_per_K_mol_atoms": {"50 K": 4.1, "100 K": 13.1, "200 K": 27.0, "298 K": 36.3, "600 K": 53.3, "1000 K": 65.9}, "isochoric_heat_capacity_J_per_K_mol_atoms": {"50 K": 8.6, "100 K": 17.2, "200 K": 22.4, "298 K": 23.7, "600 K": 24.6, "1000 K": 24.8}, "isochoric_specific_heat_at_298_K_J_per_g_K": 0.427, "mean_on_site_force_constant_N_per_m": {"Ca": 104, "Mg": 34, "Se": 85}, "rms_displacement_along_one_axis_at_298_K_Å": {"Ca": 0.091, "Mg": 0.138, "Se": 0.104}, "rms_displacement_along_one_axis_at_0_K_Å": {"Ca": 0.05, "Mg": 0.073, "Se": 0.046}, "rms_displacement_by_axis_at_298_K_Å": {"Ca": {"c": 0.093, "perpendicular to c": 0.089}, "Mg": {"c": 0.136, "perpendicular to c": 0.139}, "Se": {"c": 0.108, "perpendicular to c": 0.102}}}, "ground_state": {"method": "r²SCAN", "program": "dft", "energy_above_hull_meV_per_atom": 71, "magnetic_order": "none"}, "notes_on_the_results": {"notes": ["For the interpolation, each force constant, apart from the dipoles' part, which is summed by Ewald's method, is shared among its pair's periodic images, with weights that fall as the seventh power of their distance, and the shares are then adjusted to meet Born and Huang's conditions of rotational invariance and zero stress. That leaves the modes at the superlattice's own wavevectors as they were calculated.", "The zone's boundary is listed only where a wave doubles the cell. The softest mode there has 100% of its kinetic energy on Se. Se moves furthest.", "The spectrum has no gap wider than 6 cm⁻¹.", "The dispersion's lines are in the reciprocal axes of the conventional cell, and run from Γ up to the wave that doubles the primitive cell. A point with * is interpolated, which is least sure for the lowest branches, and can make a real mode imaginary, or an imaginary one real. At ζ = 0 the longitudinal modes have their shift for that direction."]}, "run_times": {"this_property": ["r²SCAN single point, 19 runs: from 8 s (4 atoms, 256 k-points) to 42 s (8 atoms, 128 k-points) on 4 vCPUs (Intel Xeon), summing to 8.7 min.", "r²SCAN single point, 11 runs (16 atoms, 64 k-points): 10 to 27 s each on 16 vCPUs, summing to 3.6 min.", "r²SCAN DFPT permittivity and Born charges with their ground state (4 atoms, 150 k-points, further k-points of its own for the field's response): 47 s on 4 vCPUs (Intel Xeon).", "phonopy, phonon spectrum and thermal properties from given force constants (4 atoms): 2 s on 4 vCPUs (AMD EPYC).", "phonopy, phonon spectrum and thermal properties from given force constants (4 atoms): 1 s on 1 vCPU (Intel Xeon).", "phonopy, phonon density of states from given force constants (4 atoms): 1 s on 1 vCPU (Intel Xeon).", "phonopy, phonon dispersion from given force constants (4 atoms): 1 s on 1 vCPU (Intel Xeon).", "Together these used 95 vCPU-minutes."]}}